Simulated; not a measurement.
{"formula": "SrTe", "space_group": "Fm-3m", "property": "lattice thermal conductivity", "of": {"temperature_K": 600}, "method": {"name": "the phonons' Boltzmann equation with three-phonon, four-phonon and isotope scattering, and wave-like tunnelling between branches, on forces from r²SCAN+rVV10", "program": "The DFT code, phono3py 4.13 and FourPhonon 1.3, with our own scripts for the force constants", "known_error": "In our test of r²SCAN near 300 K on 44 crystals that are bonded in three dimensions, it lay typically 13% above single crystals' measured values and 50% above polycrystals', and one in ten was off by a factor of 2."}, "notes": ["The conductivity is a mean over directions, for the perfect lattice as it is at 0 K, whether or not that survives to this temperature.", "The force constants were fitted to the forces in 72 randomly displaced supercells, with Born charges found by perturbation theory with r²SCAN.", "The strongest bonds set the cubic forces' share, which says little of a loosely held atom.", "The carriers' medians are weighted by the heat that each mode carries, and that of the free path needn't be the product of the other two. These medians follow whichever modes still carry the heat, so more scattering can raise them.", "Branches are counted from the lowest at each wavevector.", "The phonons' mesh has 9,261 wavevectors, and a listed mode's share of the heat is that of all its equivalent wavevectors together. The modes nearest Γ also stand for the longer waves that the mesh misses, so their shares, and those of the lowest frequencies, depend on the mesh. The four-phonon rates are sampled at random, so the lifetime and share of a mode that is scattered mostly that way can be far off.", "Tunnelling between branches is in the conductivity, and is left out of the shares of the heat and of the medians.", "The grains' walls are taken to scatter every phonon.", "Wavevectors q are in the reciprocal axes of the conventional cell.", "The values leave out spin–orbit coupling.", "The remaining notes are on the crystal's structure and ground state.", "The gap in r²SCAN+rVV10 is typically 20 to 30% too narrow, by our tests.", "With spin–orbit coupling a gap in r²SCAN+rVV10 is usually too narrow, so it needn't be nearer the real one than the gap without."], "structure": {"cell": {"a": 6.666}, "sites": [["Sr", "4a", 0, 0, 0], ["Te", "4b", 0.5, 0.5, 0.5]], "relaxed_in": "r²SCAN+rVV10", "starting_structure": "a calculated one from the Materials Project"}, "values": {"conductivity_W_per_m_K": 4.9, "isotopically_pure_conductivity_W_per_m_K": 4.9, "conductivity_in_100_nm_grains_W_per_m_K": 3.8, "frequency_below_which_heat_is_carried_in_100_nm_grains_cm-1": {"50%": 65, "90%": 96}, "percent_of_heat_by_the_lowest_three_branches_in_100_nm_grains": 92, "lattice_thermal_diffusivity_mm2_per_s": 4.4, "isochoric_heat_capacity_MJ_per_m3_K": 1.11, "heat_carriers": {"median_free_path_nm": 15, "median_speed_km_per_s": 1.9, "median_lifetime_ps": 7.1, "percent_of_heat_capacity_that_carries_half_the_heat": 9.9}, "frequency_below_which_heat_is_carried_cm-1": {"50%": 59, "90%": 93}, "percent_of_heat_by_frequency_cm-1": {"0 to 20": 12, "20 to 40": 14, "40 to 60": 25, "60 to 80": 26, "80 to 100": 16, "100 to 120": 4, "over 120": 3}, "percent_of_heat_by_branch": {"1": 35, "2": 30, "3": 29, "4": 3, "5": 1, "6": 2}, "modes_that_carry_the_most_heat": [{"branch": 3, "at": "q = (1/21, 1/21, 1/21)", "equivalent_wavevectors": 8, "frequency_cm-1": 14, "speed_km_per_s": 3.4, "lifetime_ps": 140, "percent_of_heat": 3.0}, {"branch": 1, "at": "q = (2/21, 2/21, 0)", "equivalent_wavevectors": 12, "frequency_cm-1": 12, "speed_km_per_s": 1.8, "lifetime_ps": 270, "percent_of_heat": 1.9}, {"branch": 1, "at": "q = (2/21, 0, 0)", "equivalent_wavevectors": 6, "frequency_cm-1": 9, "speed_km_per_s": 1.8, "lifetime_ps": 450, "percent_of_heat": 1.8}, {"branch": 2, "at": "q = (2/21, 0, 0)", "equivalent_wavevectors": 6, "frequency_cm-1": 9, "speed_km_per_s": 1.8, "lifetime_ps": 450, "percent_of_heat": 1.8}, {"branch": 1, "at": "q = (4/21, 2/21, 0)", "equivalent_wavevectors": 24, "frequency_cm-1": 19, "speed_km_per_s": 1.7, "lifetime_ps": 140, "percent_of_heat": 1.4}, {"branch": 1, "at": "q = (5/21, 1/7, 1/21)", "equivalent_wavevectors": 48, "frequency_cm-1": 26, "speed_km_per_s": 2.0, "lifetime_ps": 26, "percent_of_heat": 0.7}, {"branch": 3, "at": "q = (2/21, 2/21, 2/21)", "equivalent_wavevectors": 8, "frequency_cm-1": 28, "speed_km_per_s": 3.4, "lifetime_ps": 49, "percent_of_heat": 0.7}, {"branch": 1, "at": "q = (2/7, 2/21, 0)", "equivalent_wavevectors": 24, "frequency_cm-1": 26, "speed_km_per_s": 1.5, "lifetime_ps": 77, "percent_of_heat": 0.6}], "heat_capacity_weighted_anharmonic_linewidth_percent_of_frequency": 2.2, "that_linewidth_without_four_phonon_scattering_percent": 1.1, "cubic_forces_at_classical_thermal_displacements_percent_of_harmonic": 27, "four_phonon_percent_of_heat_carrying_phonons_scattering": 25, "tunnelling_percent_of_conductivity": 2}, "ground_state": {"method": "r²SCAN+rVV10", "program": "dft", "energy_above_hull_meV_per_atom": 0, "magnetic_order": "none"}, "notes_on_the_results": {"notes": ["The conductivity would be 55% higher without four-phonon scattering, and 3% lower in the relaxation-time approximation. The rise without four-phonon scattering is more than those collisions' share suggests, partly since it rests on modes with little other scattering, which are sampled coarsely.", "Our own correction for the longest sound waves, which phono3py's mesh samples poorly, gives 4% of the conductivity.", "By the fitted force constants, the lowest optical mode at Γ is 121 cm⁻¹, with 59% of its kinetic energy on Sr and 41% on Te; and the lowest mode of the waves that double the cell, at X, is 50 cm⁻¹, moving the atoms mostly across the wavevector, with 60% of its kinetic energy on Te and 40% on Sr.", "A separate calculation of its harmonic spectrum, by frozen waves, found no imaginary mode at its own wavevectors."]}, "run_times": {"this_property": ["Drawing of randomly displaced supercells: 1 s on 4 vCPUs (AMD EPYC).", "r²SCAN+rVV10 single point, 34 runs: from 6 s (18 atoms, 16 k-points) to 30 s (30 atoms, 20 k-points) on 16 vCPUs (AMD EPYC), summing to 7.6 min.", "r²SCAN+rVV10 single point, 42 runs: from 16 s (20 atoms, 8 k-points) to 29 s (28 atoms, 6 k-points) on 4 vCPUs (AMD EPYC), summing to 14 min.", "r²SCAN DFPT permittivity and Born charges with their ground state (2 atoms, 6×6×6 k-mesh, further k-points of its own for the field's response): 11 s on 4 vCPUs (AMD EPYC).", "phono3py and FourPhonon, phonon Boltzmann transport with three-phonon scattering and randomly sampled four-phonon processes, after a fit of force constants to given forces (2 atoms, 9,261 three-phonon q-points): 1.8 min on 16 vCPUs (AMD EPYC).", "Together these used 3.5 vCPU-hours."]}}